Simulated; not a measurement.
{"material": "Pb(001) on BAs(110) (zinc blende structure)", "family": "metal films on covalent crystals", "design": {"metal": "Pb(001)", "substrate": "BAs(110)"}, "interface": "Pb(001) on BAs(110) (zinc blende structure)", "metal_structure": "fcc", "model": "A clean film on a clean face, at 0 K. It is strained to a common cell with at least six of its atoms to a layer, and never to a smaller one or a multiple of that, even where the two lattices match, so it usually meets the face at many different sites. The work of adhesion is the work to part them, or twice the metal's surface energy if that is less. The contact angle follows from it by the Young–Dupré equation.", "method": "r²SCAN+rVV10 with PAW at 450 eV, in the DFT code. The learned potential PET-MAD searched for the face's reconstruction and the film's placing, and DFT relaxed the lowest that it found, with the ceramic's lower half held and the film's outer layers rigid. There is no dipole correction. Each material's crystal and surface energy, and an insulator's band edges, were calculated once beforehand, and aren't among this design's timed runs.", "check_against_measurements": {"summary": "This method failed its check. The work of adhesion was compared with published wetting, mostly read at second hand. Nearly all is of liquid drops, whose works were divided by 0.78, the median ratio of the liquids' measured tensions to the calculated surface energies. On 27 pairs, changes were 0.65 J/m² off, where 0.45 was allowed and predicting none gives 0.61, and the values were 0.7 J/m² too high on average, perhaps because the measured faces were oxidised. Changes of metal on one crystal were 0.44 off, against 0.70, and changes of crystal 0.92, against 0.36. The angle was not scored, and the height and the barrier are unchecked. Only six of the listed crystals were compared, and no film of Sb, Bi or a compound.", "properties": {}}, "caution": "Some of these results are doubtful; see the notes after them.", "work_of_adhesion_J_per_m2": 0.86, "work_to_part_J_per_m2": 0.86, "work_to_part_before_sides_relax_J_per_m2": 2.02, "work_to_part_by_PET_MAD_J_per_m2": 0.62, "given_back_as_sides_relax_J_per_m2": {"film": 0.42, "ceramic": 0.74}, "contact_angle_degrees": 32, "metal_surface_energy_J_per_m2": 0.47, "ceramic_surface_energy_mean_of_both_faces_J_per_m2": 1.72, "first_layer_above_highest_ceramic_atom_angstrom": 2.22, "first_layer_to_nearest_ceramic_atom": {"Pb–As": {"least_angstrom": 2.77, "mean_angstrom": 3.09, "film_atoms": 12, "film_atoms_near_the_least": 8, "near_means_within_angstrom": 0.35}, "Pb–B": {"least_angstrom": 2.44, "mean_angstrom": 2.75, "film_atoms": 12, "film_atoms_near_the_least": 9, "near_means_within_angstrom": 0.35}}, "in_the_top_angstrom_of_a_cell_of_the_bare_face": "1 As and 1 B", "area_angstrom2": 145.1, "film_principal_strains": [0.0222, -0.0362], "angle_as_laid_between_film_shortest_in_plane_bond_and_face_shortest_repeat_degrees": 27.2, "k_mesh": [3, 2, 1], "electron_barrier_with_HSE06_edges_eV": 1.56, "ceramic_HSE06_gap_on_its_mesh_eV": 1.84, "barrier_range_over_the_middle_atoms_eV": 0.25, "barrier_definition": "The bulk's HSE06 conduction edge, lined up on the electrostatic potential at the slab's middle atoms, less the slab's r²SCAN+rVV10 Fermi level. The range is the span of those atoms' line-ups. That span is between single sites of a thin, relaxed slab, and isn't the mean's error. In 173 test designs the innermost atoms alone moved the mean by at most about 0.25 eV.", "bulk_HSE06_and_r2SCAN_edges_seconds_on_16_CPUs": 22, "structure_relaxed_by_PET_MAD": {"cell_angstrom": [[3.376, 9.549, 0.0], [-13.504, 4.775, 0.0], [0.0, 0.0, 28.292]], "elements": ["As", "As", "As", "As", "As", "As", "As", "As", "As", "B", "B", "B", "B", "B", "B", "B", "B", "B", "As", "As", "As", "As", "As", "As", "As", "As", "As", "B", "B", "B", "B", "B", "B", "B", "B", "B", "As", "As", "As", "As", "As", "As", "As", "As", "As", "B", "B", "B", "B", "B", "B", "B", "B", "B", "As", "As", "As", "As", "As", "As", "As", "As", "As", "B", "B", "B", "B", "B", "B", "B", "B", "B", "As", "As", "As", "As", "As", "As", "As", "As", "As", "B", "B", "B", "B", "B", "B", "B", "B", "B", "Pb", "Pb", "Pb", "Pb", "Pb", "Pb", "Pb", "Pb", "Pb", "Pb", "Pb", "Pb", "Pb", "Pb", "Pb", "Pb", "Pb", "Pb", "Pb", "Pb", "Pb", "Pb", "Pb", "Pb", "Pb", "Pb", "Pb", "Pb", "Pb", "Pb", "Pb", "Pb", "Pb", "Pb", "Pb", "Pb", "Pb", "Pb", "Pb", "Pb", "Pb", "Pb", "Pb", "Pb", "Pb", "Pb", "Pb", "Pb"], "positions_angstrom": [[-6.75, 9.353, 5.5], [-10.126, 4.579, 5.5], [-3.374, 9.353, 5.5], [-6.75, 4.579, 5.5], [0.002, 9.353, 5.5], [-3.374, 4.579, 5.5], [-10.126, 9.353, 5.5], [-10.126, 14.128, 5.5], [0.002, 4.579, 5.5], [-8.438, 3.619, 6.238], [-8.438, 8.393, 6.238], [-5.061, 3.619, 6.238], [-5.061, 8.393, 6.238], [-1.685, 3.619, 6.238], [-1.685, 8.393, 6.238], [-8.438, 13.168, 6.238], [-11.814, 8.393, 6.238], [1.691, 8.393, 6.238], [-10.127, 6.016, 7.475], [-10.127, 10.791, 7.475], [-6.751, 6.016, 7.475], [-6.751, 10.791, 7.475], [-3.375, 6.016, 7.475], [-3.375, 10.791, 7.475], [0.001, 1.242, 7.475], [0.001, 6.016, 7.475], [-3.375, 1.242, 7.475], [-8.439, 7.179, 7.365], [-8.439, 11.954, 7.365], [-5.063, 7.179, 7.365], [-5.063, 11.954, 7.365], [-1.687, 7.179, 7.365], [-5.063, 2.405, 7.365], [-11.815, 7.179, 7.365], [1.69, 7.179, 7.365], [-1.687, 2.405, 7.365], [-8.44, 8.356, 9.118], [-8.44, 13.13, 9.118], [-5.064, 8.356, 9.118], [-8.44, 3.581, 9.118], [-1.688, 8.356, 9.118], [-5.064, 3.581, 9.118], [-11.816, 8.356, 9.118], [1.688, 8.356, 9.118], [-1.688, 3.581, 9.118], [-10.128, 4.775, 9.118], [-10.128, 9.549, 9.118], [-6.752, 4.775, 9.118], [-6.752, 9.549, 9.118], [-3.376, 4.775, 9.118], [-3.376, 9.549, 9.118], [0.0, 0.0, 9.118], [-0.0, 4.775, 9.118], [-0.0, 9.549, 9.118], [-10.139, 5.965, 10.868], [-10.129, 10.768, 10.789], [-6.758, 5.927, 10.888], [-6.736, 10.726, 10.805], [-3.386, 5.979, 10.792], [-3.359, 10.737, 10.851], [-0.01, 1.203, 10.875], [-0.002, 5.993, 10.772], [-3.366, 1.207, 10.806], [-8.438, 7.137, 10.857], [-8.432, 11.912, 10.787], [-5.077, 7.132, 10.794], [-5.06, 11.907, 10.796], [-1.692, 7.142, 10.776], [-5.05, 2.372, 10.797], [-11.819, 7.16, 10.853], [1.678, 7.169, 10.799], [-1.687, 2.401, 10.848], [-8.427, 8.387, 12.527], [-8.475, 13.052, 12.51], [-5.05, 8.271, 12.51], [-8.484, 3.47, 12.535], [-1.662, 8.288, 12.489], [-5.005, 3.505, 12.534], [-11.815, 8.451, 12.497], [1.63, 8.32, 12.541], [-1.682, 3.668, 12.536], [-10.148, 4.668, 12.466], [-10.101, 9.571, 12.421], [-6.758, 4.599, 12.515], [-6.709, 9.509, 12.458], [-3.399, 4.782, 12.429], [-3.366, 9.424, 12.433], [-10.158, 14.222, 12.466], [0.003, 4.836, 12.426], [-0.032, 9.535, 12.431], [-9.74, 11.071, 14.421], [-6.841, 15.059, 14.806], [-10.214, 14.86, 14.953], [-13.529, 11.292, 14.339], [-8.362, 17.76, 15.294], [-11.794, 17.679, 15.438], [-14.151, 15.753, 14.37], [-17.03, 14.749, 14.963], [-13.866, 20.724, 14.406], [-16.779, 19.421, 15.015], [-6.386, 11.094, 14.384], [-4.714, 17.557, 15.382], [-6.65, 10.6, 17.643], [-5.239, 15.163, 17.741], [-8.25, 13.559, 17.39], [-11.333, 12.168, 17.04], [-6.472, 18.794, 17.837], [-9.654, 16.671, 18.0], [-12.734, 15.149, 17.548], [-15.741, 13.634, 17.674], [-10.998, 20.193, 17.605], [-14.166, 18.535, 17.672], [-17.102, 17.078, 17.289], [-15.348, 21.73, 17.247], [-9.043, 11.261, 20.315], [-7.355, 16.036, 20.315], [-10.45, 14.444, 20.315], [-13.544, 12.853, 20.315], [-8.761, 19.219, 20.315], [-11.856, 17.627, 20.315], [-14.951, 16.036, 20.315], [-18.046, 14.444, 20.315], [-13.263, 20.81, 20.315], [-16.358, 19.219, 20.315], [-5.948, 12.853, 20.315], [-4.26, 17.627, 20.315], [-6.792, 10.465, 22.792], [-5.104, 15.24, 22.792], [-8.199, 13.648, 22.792], [-11.294, 12.057, 22.792], [-6.511, 18.423, 22.792], [-9.605, 16.832, 22.792], [-12.7, 15.24, 22.792], [-15.795, 13.648, 22.792], [-11.012, 20.014, 22.792], [-14.107, 18.423, 22.792], [-17.202, 16.832, 22.792], [-15.514, 21.606, 22.792]]}, "structure_relaxed_by_DFT": {"cell_angstrom": [[3.376, 9.549, 0.0], [-13.504, 4.775, 0.0], [0.0, 0.0, 28.292]], "elements": ["As", "As", "As", "As", "As", "As", "As", "As", "As", "B", "B", "B", "B", "B", "B", "B", "B", "B", "As", "As", "As", "As", "As", "As", "As", "As", "As", "B", "B", "B", "B", "B", "B", "B", "B", "B", "As", "As", "As", "As", "As", "As", "As", "As", "As", "B", "B", "B", "B", "B", "B", "B", "B", "B", "As", "As", "As", "As", "As", "As", "As", "As", "As", "B", "B", "B", "B", "B", "B", "B", "B", "B", "As", "As", "As", "As", "As", "As", "As", "As", "As", "B", "B", "B", "B", "B", "B", "B", "B", "B", "Pb", "Pb", "Pb", "Pb", "Pb", "Pb", "Pb", "Pb", "Pb", "Pb", "Pb", "Pb", "Pb", "Pb", "Pb", "Pb", "Pb", "Pb", "Pb", "Pb", "Pb", "Pb", "Pb", "Pb", "Pb", "Pb", "Pb", "Pb", "Pb", "Pb", "Pb", "Pb", "Pb", "Pb", "Pb", "Pb", "Pb", "Pb", "Pb", "Pb", "Pb", "Pb", "Pb", "Pb", "Pb", "Pb", "Pb", "Pb"], "positions_angstrom": [[-6.75, 9.353, 5.5], [-10.126, 4.579, 5.5], [-3.374, 9.353, 5.5], [-6.75, 4.579, 5.5], [0.002, 9.353, 5.5], [-3.374, 4.579, 5.5], [-10.126, 9.353, 5.5], [-10.126, 14.128, 5.5], [0.002, 4.579, 5.5], [-8.438, 3.619, 6.238], [-8.438, 8.393, 6.238], [-5.061, 3.619, 6.238], [-5.061, 8.393, 6.238], [-1.685, 3.619, 6.238], [-1.685, 8.393, 6.238], [-8.438, 13.168, 6.238], [-11.814, 8.393, 6.238], [1.691, 8.393, 6.238], [-10.127, 6.016, 7.475], [-10.127, 10.791, 7.475], [-6.751, 6.016, 7.475], [-6.751, 10.791, 7.475], [-3.375, 6.016, 7.475], [-3.375, 10.791, 7.475], [0.001, 1.242, 7.475], [0.001, 6.016, 7.475], [-3.375, 1.242, 7.475], [-8.439, 7.179, 7.365], [-8.439, 11.954, 7.365], [-5.063, 7.179, 7.365], [-5.063, 11.954, 7.365], [-1.687, 7.179, 7.365], [-5.063, 2.405, 7.365], [-11.815, 7.179, 7.365], [1.69, 7.179, 7.365], [-1.687, 2.405, 7.365], [-8.44, 8.356, 9.118], [-8.44, 13.13, 9.118], [-5.064, 8.356, 9.118], [-8.44, 3.581, 9.118], [-1.688, 8.356, 9.118], [-5.064, 3.581, 9.118], [-11.816, 8.356, 9.118], [1.688, 8.356, 9.118], [-1.688, 3.581, 9.118], [-10.128, 4.775, 9.118], [-10.128, 9.549, 9.118], [-6.752, 4.775, 9.118], [-6.752, 9.549, 9.118], [-3.376, 4.775, 9.118], [-3.376, 9.549, 9.118], [0.0, 0.0, 9.118], [0.0, 4.775, 9.118], [0.0, 9.549, 9.118], [-10.138, 5.957, 10.855], [-10.127, 10.768, 10.774], [-6.755, 5.918, 10.881], [-6.732, 10.719, 10.799], [-3.387, 5.976, 10.792], [-3.359, 10.731, 10.839], [-0.012, 1.2, 10.865], [-0.003, 5.99, 10.765], [-3.369, 1.196, 10.802], [-8.437, 7.129, 10.842], [-8.427, 11.908, 10.774], [-5.077, 7.134, 10.797], [-5.058, 11.9, 10.785], [-1.694, 7.144, 10.77], [-5.051, 2.372, 10.792], [-11.82, 7.153, 10.837], [1.682, 7.166, 10.791], [-1.693, 2.397, 10.841], [-8.43, 8.409, 12.475], [-8.47, 13.056, 12.491], [-5.042, 8.28, 12.511], [-8.487, 3.459, 12.524], [-1.659, 8.295, 12.481], [-4.997, 3.508, 12.529], [-11.818, 8.464, 12.449], [1.649, 8.327, 12.524], [-1.693, 3.691, 12.507], [-10.141, 4.664, 12.463], [-10.103, 9.581, 12.426], [-6.763, 4.583, 12.527], [-6.702, 9.517, 12.474], [-3.409, 4.803, 12.464], [-3.363, 9.445, 12.454], [-10.142, 14.234, 12.474], [0.001, 4.843, 12.444], [-0.019, 9.529, 12.44], [-9.817, 11.105, 14.36], [-6.802, 15.087, 14.744], [-10.158, 14.894, 14.898], [-13.538, 11.272, 14.3], [-8.329, 17.837, 15.216], [-11.756, 17.711, 15.364], [-14.068, 15.733, 14.344], [-17.019, 14.967, 14.824], [-13.797, 20.783, 14.408], [-16.754, 19.494, 14.938], [-6.471, 11.087, 14.38], [-4.709, 17.591, 15.26], [-6.723, 10.552, 17.608], [-5.182, 15.246, 17.64], [-8.166, 13.678, 17.34], [-11.163, 12.121, 17.125], [-6.431, 18.62, 17.837], [-9.65, 16.635, 17.865], [-12.706, 15.078, 17.409], [-15.87, 13.726, 17.535], [-10.994, 20.407, 17.398], [-14.081, 18.48, 17.673], [-17.083, 17.192, 17.167], [-15.413, 21.579, 17.344], [-9.053, 11.286, 20.154], [-7.365, 16.06, 20.154], [-10.46, 14.469, 20.154], [-13.555, 12.877, 20.154], [-8.772, 19.243, 20.154], [-11.867, 17.652, 20.154], [-14.962, 16.06, 20.154], [-18.056, 14.469, 20.154], [-13.273, 20.835, 20.154], [-16.368, 19.243, 20.154], [-5.958, 12.877, 20.154], [-4.27, 17.652, 20.154], [-6.802, 10.49, 22.631], [-5.114, 15.264, 22.631], [-8.209, 13.673, 22.631], [-11.304, 12.081, 22.631], [-6.521, 18.448, 22.631], [-9.616, 16.856, 22.631], [-12.711, 15.264, 22.631], [-15.806, 13.673, 22.631], [-11.023, 20.039, 22.631], [-14.117, 18.448, 22.631], [-17.212, 16.856, 22.631], [-15.524, 21.631, 22.631]]}, "notes_on_the_results": {"warnings": ["The first layer's atoms have moved sideways against one another by 1.0 Å in rms, so that layer has turned or rearranged under the rest of the film, and the results are for that structure. In PET-MAD this placing takes 0.62 J/m² to part, against a median of 0.60 for all 16."]}, "run_times": ["search of a film's placings with PET-MAD (138 atoms): 89 s on 16 vCPUs (Intel Xeon).", "r²SCAN+rVV10 relaxation of a slab, 6 runs (48 to 138 atoms): 36 to 2,226 s each on 16 vCPUs (AMD EPYC, Intel Xeon).", "r²SCAN+rVV10 levels of a slab (138 atoms): 152 s on 16 vCPUs (Intel Xeon)."]}